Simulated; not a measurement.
{"material": "amorphous As₄₀S₃₅Te₂₅", "family": "infrared chalcogenide glasses", "design": {"base": "As", "second": "Te", "second_percent": 25, "third": "S", "third_percent": 35, "fourth": null, "fourth_percent": 0}, "nominal_atomic_percent": {"As": 40.0, "S": 35.0, "Te": 25.0}, "method": "One cell of this glass, which learned potentials quenched from the melt and DFT then relaxed. One cell's values scatter about the glass's. The melts were cooled under a load, which was chosen to bring six trial glasses near their measured densities. So fast a quench leaves more disorder than a real glass has, and the composition may really crystallise or unmix. VASP then calculated the cells in r²SCAN+rVV10 at one k-point, without spin. A cell counts as relaxed if no force is over 0.15 eV/Å. A learned potential proposes how the ions follow a strain or a field, and directions in which it slides are pinned. That can leave one cell's modulus a fifth too high. The moduli are Voigt's averages, an upper bound. Neighbours are counted within 0.4 Å of the sum of their covalent radii but not across four-membered rings, and their means are over the atoms. The mean bond length averages each kind of bond's median. The formation energy is from the elements' crystals and molecules, whose runs had their own cutoff and k-meshes, with no correction. The electrons' responses are plain r²SCAN's. The spectrum is of independent electrons on a finer mesh, with the empty bands raised by HSE06's shift. Tauc's line is fitted where α is 100,000 to 400,000 per cm. The index is at 1550 nm, from that spectrum alone. The index leaves out the defects' absorption, below the Tauc gap or under 0.25 eV in r²SCAN. A nearly gapless cell's index can be a fifth from the others'.", "check_against_measurements": {"summary": "Against measurements on chalcogenide films and glasses, this method's mean error, and its root-mean-square error in a change, were: density 3% low and 4% (32 cases, and 1 with no value); Young's modulus 14% low and 20% (32 cases); index 7% high and 11% (18 cases); dielectric constant κ 4% high and 24% (8 cases, and 2 with no value); Tauc gap 22% low and 29% (27 cases). Over amorphous materials of all sorts, they were 1% high and 2% for 50 bond lengths, and 1% high and 13% for 53 coordination numbers. Between like materials the Tauc gap did no better than predicting no change. There were too few cases to judge dielectric constant κ. No formation energy or thermal conductivity was compared.", "properties": {"density": {"bar": "met", "least_change_taken_as_resolved": "10%"}, "Young's modulus": {"bar": "missed, with an error in a change of 20%, against a bar of 13% and 44% for predicting no change", "least_change_taken_as_resolved": "22%"}, "refractive index": {"bar": "missed, with an error in a change of 11%, against a bar of 3.5% and 22% for predicting no change", "least_change_taken_as_resolved": "13%"}, "mean bond length": {"bar": "missed, with an error in a change of 2.7% among films, against a bar of 2% and 22% for predicting no change", "least_change_taken_as_resolved": "4%"}, "mean coordination number": {"bar": "missed, with an error in a change of 13% (15% among films), against a bar of 10% and 69% for predicting no change", "least_change_taken_as_resolved": "17%"}}, "failed": {"Tauc gap, between like materials": "an error in a change of 29%, against a bar of 9% and 24% for predicting no change"}}, "atoms_in_the_cell": {"As": 40, "S": 35, "Te": 25}, "density_g_per_cm3": 4.108, "youngs_modulus_gpa": 15.295, "mean_coordination": 2.42, "mean_bond_length_angstrom": 2.439, "formation_energy_ev_per_atom": 0.021, "refractive_index": 3.09, "tauc_gap_ev": 1.165, "bulk_modulus_gpa": 13.421, "shear_modulus_gpa": 5.837, "hse06_gap_between_levels_at_gamma_ev": 0.362, "failures": ["It gave no response to a field. Its gap in r²SCAN is under 0.25 eV, which is too narrow for a finite field."], "structure_from_the_learned_potential": {"cubic_cell_side_angstrom": 14.248, "positions_angstrom": {"As": [[1.384, 4.198, 11.553], [11.011, 5.764, 5.806], [8.98, 5.469, 11.337], [13.67, 3.567, 1.841], [4.878, 13.342, 13.306], [0.575, 9.815, 9.277], [2.005, 12.612, 12.06], [12.836, 7.474, 13.114], [12.819, 12.383, 2.444], [6.657, 3.474, 3.786], [0.201, 6.875, 10.267], [3.309, 13.677, 4.568], [5.51, 8.838, 10.425], [12.578, 14.089, 9.856], [4.436, 9.889, 3.586], [4.646, 4.531, 4.718], [7.516, 7.605, 13.266], [11.332, 5.053, 13.76], [8.451, 1.849, 14.052], [0.789, 0.297, 0.295], [7.355, 6.127, 6.259], [7.287, 9.373, 2.248], [11.343, 4.537, 8.812], [11.36, 8.965, 3.581], [5.988, 0.479, 2.067], [10.559, 9.8, 11.84], [3.686, 12.125, 2.697], [9.062, 11.301, 4.479], [0.755, 12.744, 7.36], [2.835, 4.708, 1.418], [6.067, 9.165, 6.834], [1.377, 7.807, 1.254], [12.766, 10.001, 1.755], [5.138, 5.825, 1.666], [0.622, 9.51, 2.944], [12.618, 13.5, 7.445], [12.447, 11.438, 12.45], [11.59, 0.718, 0.316], [7.943, 2.122, 10.565], [3.743, 10.135, 6.899]], "S": [[7.558, 8.128, 10.986], [9.214, 10.644, 2.317], [10.838, 8.475, 13.642], [3.545, 14.232, 11.687], [13.31, 0.352, 13.075], [13.049, 11.922, 10.307], [5.908, 12.513, 2.609], [11.202, 10.742, 5.012], [10.025, 0.583, 12.92], [12.919, 3.488, 13.93], [10.18, 3.75, 12.239], [13.373, 6.953, 0.966], [4.261, 0.642, 0.611], [11.127, 12.86, 1.02], [12.598, 5.865, 7.45], [7.917, 7.374, 1.84], [6.383, 3.915, 1.582], [8.133, 5.12, 4.382], [0.343, 4.691, 9.62], [3.352, 11.651, 13.611], [10.482, 6.361, 9.895], [6.778, 1.973, 12.534], [3.997, 8.847, 1.703], [2.807, 9.318, 5.06], [9.898, 4.211, 7.051], [5.485, 7.704, 8.474], [14.197, 1.355, 2.15], [1.541, 7.816, 8.705], [1.805, 6.209, 2.764], [1.645, 6.457, 11.982], [0.219, 10.51, 7.175], [7.731, 14.16, 0.764], [0.519, 12.507, 1.189], [5.858, 7.57, 5.257], [7.615, 4.297, 9.952]], "Te": [[5.264, 6.263, 13.297], [5.378, 2.778, 6.928], [6.575, 10.052, 13.893], [10.133, 5.171, 1.882], [3.08, 2.967, 3.381], [9.711, 1.066, 7.965], [12.973, 1.75, 6.772], [6.017, 11.314, 9.567], [11.415, 3.091, 3.145], [0.753, 1.103, 10.161], [3.802, 4.674, 8.273], [0.783, 13.04, 4.78], [9.37, 13.92, 4.127], [9.38, 7.826, 6.333], [5.989, 0.994, 9.214], [9.406, 13.247, 9.955], [7.724, 0.209, 6.311], [4.563, 12.634, 6.567], [2.711, 11.285, 9.885], [3.792, 3.434, 10.7], [8.791, 11.463, 12.941], [8.637, 11.057, 8.574], [13.581, 7.966, 4.629], [0.139, 9.675, 12.766], [1.361, 1.766, 7.544]]}}, "structure_relaxed_by_dft": {"cubic_cell_side_angstrom": 14.349, "positions_angstrom": {"As": [[1.367, 4.194, 11.76], [11.16, 5.52, 5.759], [9.165, 5.508, 11.347], [13.341, 3.604, 1.875], [4.865, 13.416, 13.419], [0.595, 9.831, 9.416], [1.97, 12.692, 12.108], [12.944, 7.694, 13.194], [12.946, 12.56, 2.515], [6.89, 3.478, 3.836], [0.21, 6.882, 10.398], [3.343, 13.611, 4.593], [5.635, 8.624, 10.431], [12.677, 14.171, 9.857], [4.564, 9.846, 3.636], [4.857, 4.546, 4.851], [7.627, 7.679, 13.729], [11.482, 5.058, 13.54], [8.533, 1.799, 14.159], [0.787, 0.412, 0.395], [7.655, 6.22, 6.132], [7.253, 9.761, 2.162], [11.413, 4.408, 8.786], [11.331, 9.207, 3.588], [6.039, 0.492, 2.11], [10.594, 9.867, 11.887], [3.781, 12.081, 2.698], [8.98, 11.576, 4.446], [0.755, 12.722, 7.413], [2.908, 4.816, 1.586], [6.217, 9.166, 6.895], [1.227, 7.855, 1.316], [12.844, 10.169, 1.82], [5.227, 5.916, 1.831], [0.545, 9.55, 3.054], [12.726, 13.569, 7.445], [12.443, 11.615, 12.413], [11.733, 0.701, 0.238], [7.971, 2.261, 10.681], [3.839, 10.05, 6.977]], "S": [[7.613, 8.061, 11.193], [9.182, 10.981, 2.245], [10.963, 8.658, 13.765], [3.522, 0.0, 11.815], [13.508, 0.307, 13.149], [13.041, 11.961, 10.241], [5.969, 12.613, 2.694], [11.13, 11.043, 4.979], [10.112, 0.537, 13.001], [13.025, 3.486, 13.974], [10.338, 3.672, 12.107], [13.373, 7.058, 0.955], [4.295, 0.614, 0.669], [11.318, 12.952, 0.976], [12.782, 5.575, 7.392], [7.954, 7.713, 1.857], [6.389, 3.853, 1.698], [8.359, 5.233, 4.214], [0.281, 4.655, 9.843], [3.332, 11.736, 13.676], [10.585, 6.304, 9.774], [6.844, 1.886, 12.63], [4.098, 8.749, 1.799], [2.882, 9.344, 5.117], [9.937, 4.059, 7.043], [5.808, 7.528, 8.407], [14.168, 1.478, 2.199], [1.621, 7.835, 8.899], [1.691, 6.26, 2.84], [1.559, 6.44, 12.197], [0.21, 10.502, 7.294], [7.776, 14.243, 0.776], [0.59, 12.721, 1.335], [6.255, 7.748, 5.131], [7.564, 4.431, 10.134]], "Te": [[5.409, 6.293, 13.589], [5.558, 3.151, 7.146], [6.653, 10.17, 13.834], [10.106, 5.327, 1.443], [3.123, 3.092, 3.569], [9.826, 1.028, 8.064], [13.17, 1.726, 6.796], [6.019, 11.176, 9.666], [10.856, 2.977, 2.648], [0.745, 1.08, 10.233], [3.572, 4.698, 8.369], [0.811, 12.964, 4.816], [9.253, 14.199, 4.179], [9.804, 7.743, 6.327], [6.056, 1.071, 9.318], [9.264, 13.41, 10.062], [7.695, 0.396, 6.451], [4.585, 12.602, 6.623], [2.711, 11.394, 9.933], [3.852, 3.603, 10.818], [8.942, 11.577, 13.07], [8.653, 11.125, 8.686], [13.452, 8.133, 4.741], [0.076, 9.985, 12.997], [1.452, 1.626, 7.602]]}}, "run_times": ["melt and quench on a learned NEP in LAMMPS, and an anneal on PET-MAD-S 1.6, 6 runs (100 atoms): 1,160 to 1,302 s each on 4 vCPUs (AMD EPYC).", "r²SCAN+rVV10 relaxation in VASP, 6 runs (100 atoms): 814 to 1,903 s each on 16 vCPUs (AMD EPYC).", "r²SCAN response to a field in VASP, 2 runs (100 atoms): 1,685 to 3,442 s each on 16 vCPUs (AMD EPYC).", "r²SCAN+rVV10 force constants in VASP, 2 runs (100 atoms): 477 to 671 s each on 16 vCPUs (Intel Xeon).", "r²SCAN+rVV10 elastic constants in VASP, 5 runs (100 atoms): 698 to 1,720 s each on 16 vCPUs (AMD EPYC, Intel Xeon).", "HSE06 levels in VASP, 4 runs (100 atoms): 118 to 469 s each on 16 vCPUs (AMD EPYC, Intel Xeon).", "r²SCAN optical spectrum in VASP, 4 runs (100 atoms): 388 to 653 s each on 16 vCPUs (Intel Xeon).", "r²SCAN response to a field in VASP, with no result, 2 runs: 72 to 79 s each on 16 vCPUs (AMD EPYC)."]}